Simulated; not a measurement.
{"material": "Sb(0001) on V-ended V₃Si(111) (A15 structure)", "family": "metal films on silicides and a germanide", "design": {"metal": "Sb(0001)", "substrate": "V3Si(111):V"}, "interface": "Sb(0001) on V-ended V₃Si(111) (A15 structure)", "metal_structure": "α-arsenic", "model": "A clean film on a clean face, at 0 K. It is strained to a common cell with at least six of its atoms to a layer, and never to a smaller one or a multiple of that, even where the two lattices match, so it usually meets the face at many different sites. The work of adhesion is the work to part them, or twice the metal's surface energy if that is less. The contact angle follows from it by the Young–Dupré equation.", "method": "r²SCAN+rVV10 with PAW at 450 eV, in the DFT code. The learned potential PET-MAD searched for the face's reconstruction and the film's placing, and DFT relaxed the lowest that it found, with the ceramic's lower half held and the film's outer layers rigid. There is no dipole correction. Each material's crystal and surface energy, and an insulator's band edges, were calculated once beforehand, and aren't among this design's timed runs.", "check_against_measurements": {"summary": "No measurement of wetting was found for these crystals, so the values are unchecked. On insulating oxides and halides, the same method's changes were 0.73 J/m² off, against 0.84 for predicting none.", "properties": {}}, "warnings": ["This face's ending names its highest atoms, or an ionic crystal's highest cation, which needn't make up its whole outer plane."], "caution": "Some of these results are doubtful; see the notes after them.", "work_of_adhesion_J_per_m2": 0.6, "work_to_part_J_per_m2": 2.5, "work_to_part_before_sides_relax_J_per_m2": 3.89, "work_to_part_by_PET_MAD_J_per_m2": 2.25, "given_back_as_sides_relax_J_per_m2": {"film": 1.19, "ceramic": 0.2}, "contact_angle_degrees": 0, "metal_surface_energy_J_per_m2": 0.3, "ceramic_surface_energy_mean_of_both_faces_J_per_m2": 2.97, "first_layer_above_highest_ceramic_atom_angstrom": 1.41, "first_layer_to_nearest_ceramic_atom": {"Sb–V": {"least_angstrom": 2.69, "mean_angstrom": 2.74, "film_atoms": 7, "film_atoms_near_the_least": 7, "near_means_within_angstrom": 0.35}, "Sb–Si": {"least_angstrom": 2.69, "mean_angstrom": 3.76, "film_atoms": 7, "film_atoms_near_the_least": 2, "near_means_within_angstrom": 0.35}}, "in_the_top_angstrom_of_a_cell_of_the_bare_face": "3 V and 1 Si", "area_angstrom2": 113.2, "film_principal_strains": [-0.0013, -0.0013], "angle_as_laid_between_film_shortest_in_plane_bond_and_face_shortest_repeat_degrees": 10.9, "k_mesh": [3, 3, 1], "crystals": ["V₃Si is indexed in Pm-3n, with a = 4.668 Å, as DFT relaxed it. It started from the Crystallography Open Database's entry 2300555, which PET-MAD relaxed first.", "Sb is indexed in R-3m, with a = 4.328 Å, c = 11.344 Å, as DFT relaxed it. It started from the Crystallography Open Database's entry 9009655, which PET-MAD relaxed first."], "structure_relaxed_by_PET_MAD": {"cell_angstrom": [[0.0, 11.435, 0.0], [-9.903, -5.718, 0.0], [0.0, 0.0, 32.198]], "elements": ["V", "V", "V", "V", "V", "V", "V", "V", "V", "Si", "Si", "Si", "V", "V", "V", "V", "V", "V", "V", "V", "V", "Si", "Si", "Si", "V", "V", "V", "V", "V", "V", "V", "V", "V", "Si", "Si", "Si", "V", "V", "V", "V", "V", "V", "V", "V", "V", "Si", "Si", "Si", "V", "V", "V", "V", "V", "V", "V", "V", "V", "Si", "Si", "Si", "V", "V", "V", "V", "V", "V", "V", "V", "V", "Si", "Si", "Si", "V", "V", "V", "V", "V", "V", "V", "V", "V", "Si", "Si", "Si", "V", "V", "V", "V", "V", "V", "V", "V", "V", "Si", "Si", "Si", "Sb", "Sb", "Sb", "Sb", "Sb", "Sb", "Sb", "Sb", "Sb", "Sb", "Sb", "Sb", "Sb", "Sb", "Sb", "Sb", "Sb", "Sb", "Sb", "Sb", "Sb", "Sb", "Sb", "Sb", "Sb", "Sb", "Sb", "Sb", "Sb", "Sb", "Sb", "Sb", "Sb", "Sb", "Sb", "Sb", "Sb", "Sb", "Sb", "Sb", "Sb", "Sb"], "positions_angstrom": [[-2.664, 8.067, 15.513], [-5.997, 2.323, 15.393], [-9.26, -3.473, 15.373], [-4.968, -1.714, 15.388], [-8.144, 4.07, 15.507], [-1.61, 4.049, 15.411], [-2.346, -0.618, 15.475], [-5.553, 5.125, 15.403], [-8.917, -0.633, 15.503], [-6.639, -0.001, 14.542], [-9.912, 5.674, 14.595], [-3.26, 5.768, 14.55], [-0.905, 9.043, 14.1], [-4.193, 3.345, 14.034], [-7.513, -2.426, 14.111], [-8.225, 2.005, 14.056], [-1.619, 1.97, 14.098], [-4.923, 7.691, 14.084], [-0.732, 6.146, 14.128], [-4.071, 0.416, 14.081], [-7.386, 6.146, 14.1], [-3.296, 9.525, 13.435], [-6.604, 3.836, 13.412], [-9.897, -1.902, 13.429], [-5.771, -1.462, 12.737], [-9.069, 4.265, 12.722], [-2.452, 4.269, 12.734], [-1.678, 0.008, 12.73], [-4.965, 5.736, 12.731], [-8.293, 0.006, 12.73], [-2.441, 7.182, 12.724], [-5.758, 1.456, 12.736], [-9.063, -4.278, 12.736], [-9.904, 1.91, 12.087], [-3.297, 1.907, 12.082], [-6.605, 7.624, 12.089], [-4.119, -0.465, 11.396], [-7.422, 5.259, 11.384], [-0.812, 5.255, 11.39], [-1.644, 9.521, 11.397], [-4.938, 3.805, 11.382], [-8.248, -1.92, 11.394], [-4.137, 8.105, 11.398], [-7.441, 2.384, 11.391], [-0.834, 2.38, 11.394], [-6.604, -0.001, 10.712], [-0.003, -0.0, 10.705], [-3.297, 5.723, 10.707], [-9.078, 0.476, 10.025], [-2.476, 0.476, 10.025], [-5.777, 6.194, 10.025], [-1.65, 7.624, 10.025], [-4.952, 1.906, 10.025], [-8.253, -3.812, 10.025], [-9.078, 3.335, 10.025], [-2.476, 3.335, 10.025], [-5.777, -2.382, 10.025], [-3.301, -1.906, 9.377], [-6.602, 3.812, 9.377], [-0.0, 3.812, 9.377], [-4.148, 7.191, 8.697], [-7.45, 1.474, 8.697], [-0.848, 1.474, 8.697], [-4.902, -0.002, 8.696], [-8.204, 5.715, 8.696], [-1.602, 5.715, 8.696], [-0.852, 9.965, 8.696], [-4.154, 4.247, 8.696], [-7.455, -1.47, 8.696], [0.0, 7.624, 8.047], [-3.301, 1.906, 8.047], [-6.602, -3.812, 8.047], [-2.395, 8.101, 7.311], [-5.696, 2.384, 7.311], [-8.997, -3.334, 7.311], [-4.992, -1.976, 7.311], [-8.293, 3.741, 7.311], [-1.69, 3.741, 7.311], [-2.518, -0.406, 7.31], [-5.819, 5.311, 7.31], [-9.12, -0.406, 7.31], [-6.602, 0.0, 6.842], [-0.0, 0.0, 6.842], [-3.302, 5.718, 6.842], [-0.715, 9.152, 6.089], [-4.016, 3.434, 6.089], [-7.317, -2.283, 6.089], [-8.223, 1.762, 6.089], [-1.621, 1.762, 6.089], [-4.922, 7.479, 6.089], [-0.966, 6.241, 6.088], [-4.267, 0.524, 6.088], [-7.568, 6.241, 6.088], [-3.302, -1.906, 5.5], [-6.603, 3.812, 5.5], [-0.001, 3.812, 5.5], [-1.715, 0.067, 18.084], [-3.35, 1.948, 16.186], [-6.299, 0.181, 17.16], [-9.96, -2.233, 17.682], [-6.565, 7.582, 16.271], [-8.892, 4.606, 18.213], [0.062, 7.684, 16.215], [-3.786, -1.842, 17.787], [-6.241, 3.693, 17.708], [-8.821, 0.231, 18.504], [-2.633, 2.897, 18.992], [-8.004, 7.291, 18.835], [-1.964, 7.5, 18.385], [-3.422, 5.351, 17.251], [-0.288, 1.039, 21.406], [-1.703, 5.123, 21.406], [-4.532, 1.856, 21.406], [-7.362, -1.411, 21.406], [-3.118, 9.207, 21.406], [-5.947, 5.94, 21.406], [-8.776, 2.673, 21.406], [-2.646, 0.222, 22.917], [-4.061, 4.306, 22.917], [-6.89, 1.039, 22.917], [-9.72, -2.228, 22.917], [-5.475, 8.39, 22.917], [-8.305, 5.123, 22.917], [-1.231, 7.574, 22.917], [-5.004, -0.594, 25.188], [-6.419, 3.49, 25.188], [-9.248, 0.222, 25.188], [-2.174, 2.673, 25.188], [-7.833, 7.574, 25.188], [-0.76, 10.024, 25.188], [-3.589, 6.757, 25.188], [-0.288, 1.039, 26.698], [-1.703, 5.123, 26.698], [-4.532, 1.856, 26.698], [-7.362, -1.411, 26.698], [-3.118, 9.207, 26.698], [-5.947, 5.94, 26.698], [-8.776, 2.673, 26.698]]}, "structure_relaxed_by_DFT": {"cell_angstrom": [[0.0, 11.435, 0.0], [-9.903, -5.718, 0.0], [0.0, 0.0, 32.198]], "elements": ["V", "V", "V", "V", "V", "V", "V", "V", "V", "Si", "Si", "Si", "V", "V", "V", "V", "V", "V", "V", "V", "V", "Si", "Si", "Si", "V", "V", "V", "V", "V", "V", "V", "V", "V", "Si", "Si", "Si", "V", "V", "V", "V", "V", "V", "V", "V", "V", "Si", "Si", "Si", "V", "V", "V", "V", "V", "V", "V", "V", "V", "Si", "Si", "Si", "V", "V", "V", "V", "V", "V", "V", "V", "V", "Si", "Si", "Si", "V", "V", "V", "V", "V", "V", "V", "V", "V", "Si", "Si", "Si", "V", "V", "V", "V", "V", "V", "V", "V", "V", "Si", "Si", "Si", "Sb", "Sb", "Sb", "Sb", "Sb", "Sb", "Sb", "Sb", "Sb", "Sb", "Sb", "Sb", "Sb", "Sb", "Sb", "Sb", "Sb", "Sb", "Sb", "Sb", "Sb", "Sb", "Sb", "Sb", "Sb", "Sb", "Sb", "Sb", "Sb", "Sb", "Sb", "Sb", "Sb", "Sb", "Sb", "Sb", "Sb", "Sb", "Sb", "Sb", "Sb", "Sb"], "positions_angstrom": [[-2.688, 8.11, 15.454], [-6.04, 2.346, 15.378], [-9.289, -3.463, 15.346], [-4.977, -1.743, 15.288], [-8.136, 4.099, 15.497], [-1.572, 4.048, 15.396], [-2.381, -0.702, 15.487], [-5.503, 5.098, 15.396], [-8.955, -0.661, 15.488], [-6.654, -0.003, 14.518], [-9.929, 5.664, 14.587], [-3.229, 5.761, 14.492], [-0.925, 9.029, 14.052], [-4.197, 3.341, 14.039], [-7.505, -2.425, 14.088], [-8.222, 2.009, 14.029], [-1.606, 1.96, 14.086], [-4.911, 7.668, 14.058], [-0.707, 6.135, 14.102], [-4.081, 0.395, 14.086], [-7.397, 6.125, 14.073], [-3.301, 9.522, 13.363], [-6.598, 3.834, 13.38], [-9.888, -1.911, 13.384], [-5.756, -1.481, 12.718], [-9.053, 4.255, 12.713], [-2.426, 4.242, 12.715], [-1.695, -0.011, 12.72], [-4.99, 5.714, 12.718], [-8.309, -0.009, 12.705], [-2.434, 7.207, 12.69], [-5.766, 1.481, 12.73], [-9.069, -4.261, 12.732], [-9.898, 1.91, 12.051], [-3.299, 1.9, 12.068], [-6.611, 7.617, 12.068], [-4.137, -0.452, 11.394], [-7.44, 5.261, 11.398], [-0.823, 5.262, 11.395], [-1.631, 9.531, 11.395], [-4.916, 3.811, 11.395], [-8.226, -1.911, 11.396], [-4.149, 8.077, 11.389], [-7.435, 2.363, 11.393], [-0.838, 2.354, 11.391], [-6.601, 0.001, 10.706], [-0.002, -0.002, 10.703], [-3.293, 5.72, 10.705], [-9.078, 0.476, 10.025], [-2.476, 0.476, 10.025], [-5.777, 6.194, 10.025], [-1.65, 7.624, 10.025], [-4.952, 1.906, 10.025], [-8.253, -3.812, 10.025], [-9.078, 3.335, 10.025], [-2.476, 3.335, 10.025], [-5.777, -2.382, 10.025], [-3.301, -1.906, 9.377], [-6.602, 3.812, 9.377], [-0.0, 3.812, 9.377], [-4.148, 7.191, 8.697], [-7.45, 1.474, 8.697], [-0.848, 1.474, 8.697], [-4.902, -0.002, 8.696], [-8.204, 5.715, 8.696], [-1.602, 5.715, 8.696], [-0.852, 9.965, 8.696], [-4.154, 4.247, 8.696], [-7.455, -1.47, 8.696], [0.0, 7.624, 8.047], [-3.301, 1.906, 8.047], [-6.602, -3.812, 8.047], [-2.395, 8.101, 7.311], [-5.696, 2.384, 7.311], [-8.997, -3.334, 7.311], [-4.992, -1.976, 7.311], [-8.293, 3.741, 7.311], [-1.69, 3.741, 7.311], [-2.518, -0.406, 7.31], [-5.819, 5.311, 7.31], [-9.12, -0.406, 7.31], [-6.602, 0.0, 6.842], [-0.0, 0.0, 6.842], [-3.302, 5.718, 6.842], [-0.715, 9.152, 6.089], [-4.016, 3.434, 6.089], [-7.317, -2.283, 6.089], [-8.223, 1.762, 6.089], [-1.621, 1.762, 6.089], [-4.922, 7.479, 6.089], [-0.966, 6.241, 6.088], [-4.267, 0.524, 6.088], [-7.568, 6.241, 6.088], [-3.302, -1.906, 5.5], [-6.603, 3.812, 5.5], [-0.001, 3.812, 5.5], [-1.964, -0.03, 18.199], [-3.33, 1.918, 16.166], [-6.23, 0.199, 17.164], [-9.996, -2.233, 17.707], [-6.595, 7.556, 16.218], [-9.02, 4.642, 18.108], [0.061, 7.695, 16.181], [-3.969, -2.001, 17.757], [-6.324, 3.76, 17.665], [-8.791, 0.206, 18.475], [-2.716, 2.945, 18.967], [-8.049, 7.284, 18.756], [-1.962, 7.492, 18.416], [-3.336, 5.368, 17.228], [-0.287, 1.034, 21.296], [-1.702, 5.118, 21.296], [-4.532, 1.85, 21.296], [-7.361, -1.417, 21.296], [-3.117, 9.202, 21.296], [-5.946, 5.935, 21.296], [-8.776, 2.667, 21.296], [-2.645, 0.217, 22.806], [-4.06, 4.301, 22.806], [-6.89, 1.034, 22.806], [-9.719, -2.234, 22.806], [-5.475, 8.385, 22.806], [-8.304, 5.118, 22.806], [-1.23, 7.568, 22.806], [-5.003, -0.6, 25.077], [-6.418, 3.484, 25.077], [-9.247, 0.217, 25.077], [-2.174, 2.667, 25.077], [-7.833, 7.568, 25.077], [-0.759, 10.019, 25.077], [-3.588, 6.751, 25.077], [-0.287, 1.034, 26.587], [-1.702, 5.118, 26.587], [-4.532, 1.85, 26.587], [-7.361, -1.417, 26.587], [-3.117, 9.202, 26.587], [-5.946, 5.935, 26.587], [-8.776, 2.667, 26.587]]}, "work_of_adhesion_is_capped": "The calculated work to part is larger than the metal's own work of cohesion, so the work of adhesion is the latter. The work to part is the interface's, and a margin of under about 0.1 J/m² doesn't settle which would break first.", "notes_on_the_results": {"warnings": ["The first layer's atoms have moved sideways against one another by 1.1 Å in rms, so that layer has turned or rearranged under the rest of the film, and the results are for that structure. In PET-MAD this placing takes 2.25 J/m² to part, against a median of 2.24 for all 16.", "The ceramic's top, from which the height is taken, is at its highest V, and 0.21 Å above the bare face's. Of the atoms in its outer 1 Å, 6 of 9 V have risen by 0.11 to 0.21 Å and 2 of 3 Si have sunk by 0.14 to 0.16 Å. The rest have kept their heights within 0.1 Å.", "Relaxed from where they part, the two sides would give 2.82 J/m². The work to part is less, since a side lies lower when it's relaxed as it was first made.", "In every placing that PET-MAD tried, some atom left its layer, so this interface is not abrupt."]}, "run_times": ["search of a film's placings with PET-MAD (138 atoms): 311 s on 16 vCPUs (AMD EPYC).", "r²SCAN+rVV10 relaxation of a slab, 6 runs (42 to 138 atoms): 52 to 1,301 s each on 16 vCPUs (AMD EPYC, Intel Xeon)."]}